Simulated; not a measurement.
{"formula": "TmPO4", "space_group": "I4_1/amd", "property": "the elastic constants, and the bulk, shear and Young's moduli", "method": {"name": "small strains, starting from the crystal as relaxed in revTPSS", "program": "VASP 6.6.1", "run_in": "revTPSS", "as_run": ["VASP strained the relaxed crystal, in revTPSS."], "by_quantity": ["bulk modulus: revTPSS, Hill's mean"], "in_general": "The cell is strained slightly along each independent direction, its atoms are relaxed, and the elastic constants are read from the stresses, in the ground state's own method and magnetic order. The moduli are Hill's means for a dense polycrystal at 0 K. They say how a perfect crystal gives at first, and nothing of when it yields or breaks. Our DFT code, VASP or ABINIT gives the forces and stresses, and our own scripts fit the constants to them. Outside our DFT code they also relax the atoms, and they correct VASP's stress for its cutoff.", "caveats": ["Our PAW files hold the 4f electrons of Tm in the core, as those of a trivalent ion, so its 4f moments and levels are left out unless a method treats that shell by name."]}, "notes": ["VASP strained the relaxed crystal, in revTPSS."], "caution": "Some of these results are doubtful; see the notes after them.", "values": {"bulk_modulus_in_GPa": 151, "shear_modulus_in_GPa": 69, "Young's_modulus_in_GPa": 180}, "structure": {"origin_choice": 2, "cell": {"a": 6.84, "c": 5.957}, "sites": [["Tm", "4a", 0, 0.75, 0.125], ["P", "4b", 0, 0.25, 0.375], ["O", "16h", 0, 0.0736, 0.2123]], "relaxed_in": "revTPSS", "starting_structure": "a measured one from the Crystallography Open Database"}, "notes_on_the_results": {"notes": ["Elastic constants in GPa (atoms relaxed under strains of about 1%, x along a and y in the plane of a and b): C₁₁ = 281, C₁₂ = 30.3, C₁₃ = 98.4, C₃₃ = 379, C₄₄ = 81.3, C₆₆ = 19.9.", "A polycrystal, by Hill's mean: bulk modulus 151 GPa, shear modulus 69.2 GPa, Young's modulus 180 GPa, Poisson's ratio 0.30. The crystal is so anisotropic that the mean is only a rough guide, since Reuss's and Voigt's bounds put the shear modulus between 54.2 and 84.2 GPa."]}, "run_times": {"this_calculation": ["The learned potential PET-OMat, finite-difference Hessian to precondition DFT's relaxation, 4 runs (12 atoms): 12 to 15 s each on 4 vCPUs (AMD EPYC), summing to 52 s.", "VASP, revTPSS relaxation in a fixed cell for the elastic constants, 4 runs (12 atoms, 5×5×5 k-mesh): from 1.9 min to 3.2 min (both of those: 3 steps) on 16 vCPUs (AMD EPYC), summing to 9.3 min.", "Together these used 2.5 vCPU-hours."]}}